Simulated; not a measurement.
{"series": "The ions of Cr(O)X, in the gas", "what_changes": "the ligand X", "about": "These values are gathered from the members' own records, and the series may have further members that aren't given here. A pair of members is compared in the methods that have both. The methods disagree on it if two put it in opposite orders, each by more than any stated margin, and it's otherwise too close to tell if one is within that margin. Signs are counted likewise. A percentage is null where the mean size is within the margin. Agreement between methods doesn't show that they're right.", "quantities": [{"quantity": "the vertical ionisation energy, in eV", "methods_and_checks": ["Single points in PySCF, in a triple-zeta basis with diffuse functions (quadruple zeta for CCSD(T)), on ωB97X-D3(BJ) structures, with a shared spin–orbit shift and, unless the value is vertical, zero-point energy. A member may never have been made. The check that follows covers only the members that are marked as within it. On 24 measured vertical ionisation energies of transition metals' compounds (d⁰ and d¹⁰ halides and oxides, metallocenes and two carbonyls), ωB97M-V is off by a mean of 0.22 eV (2.3%), which passes the limit of 5% that was set beforehand, as do its trends."], "members": [{"member": "CrOF (X = F)", "note": "In ωB97M-V, CrOF⁺ at the neutral's structure is a mixture of spins (⟨S²⟩ is 2.23, against 2.00 for a pure triplet), and no energy is corrected for that. In the reference determinant of B2GP-PLYP-D3(BJ), CrOF is a mixture of spins (⟨S²⟩ is 4.19, against 3.75 for a pure quartet), which makes B2GP-PLYP-D3(BJ) less sure.", "ωB97M-V": 9.61, "PBE0-D3(BJ)": 9.63, "r²SCAN-D4": 9.5, "B2GP-PLYP-D3(BJ)": 10.02, "CCSD(T)": 9.58}, {"member": "CrOCl (X = Cl)", "note": "In ωB97M-V, CrOCl⁺ at the neutral's structure is a mixture of spins (⟨S²⟩ is 2.22, against 2.00 for a pure triplet), and no energy is corrected for that. In the reference determinant of B2GP-PLYP-D3(BJ), CrOCl is a mixture of spins (⟨S²⟩ is 4.22, against 3.75 for a pure quartet), which makes B2GP-PLYP-D3(BJ) less sure.", "ωB97M-V": 9.52, "PBE0-D3(BJ)": 9.47, "r²SCAN-D4": 9.29, "B2GP-PLYP-D3(BJ)": 9.83, "CCSD(T)": 9.43}, {"member": "CrOBr (X = Br)", "note": "In ωB97M-V, CrOBr⁺ at the neutral's structure is a mixture of spins (⟨S²⟩ is 2.23, against 2.00 for a pure triplet), and no energy is corrected for that. In the reference determinant of B2GP-PLYP-D3(BJ), CrOBr is a mixture of spins (⟨S²⟩ is 4.23, against 3.75 for a pure quartet), which makes B2GP-PLYP-D3(BJ) less sure.", "ωB97M-V": 9.42, "PBE0-D3(BJ)": 9.31, "r²SCAN-D4": 9.13, "B2GP-PLYP-D3(BJ)": 9.66, "CCSD(T)": 9.28}, {"member": "CrO(OH) (X = OH, hydroxo)", "note": "The double hybrid lies 0.77 eV outside the other functionals' range for this value. Either side may be wrong, as where one determinant describes a species badly. In ωB97M-V, CrO(OH)⁺ at the neutral's structure is a mixture of spins (⟨S²⟩ is 2.17, against 2.00 for a pure triplet), and no energy is corrected for that.", "ωB97M-V": 8.94, "PBE0-D3(BJ)": 8.93, "r²SCAN-D4": 8.8, "B2GP-PLYP-D3(BJ)": 9.7, "CCSD(T)": 8.89}], "agreement": {"margin": 0.05, "all methods": {"on_each_member's_sign": {"agree": 4, "disagree": 0}, "on_each_pair's_order": {"agree": 5, "disagree": 0, "too_close_to_tell": 1}}, "PBE0-D3(BJ) against ωB97M-V": {"on_each_member's_sign": {"agree": 4, "disagree": 0}, "on_each_pair's_order": {"agree": 6, "disagree": 0}, "mean_difference": -0.0375, "mean_absolute_difference_as_percent_of_the_mean_size": 0.5, "mean_absolute_difference_in_changes_between_members_as_percent_of_their_mean_size": 20.4}, "r²SCAN-D4 against ωB97M-V": {"on_each_member's_sign": {"agree": 4, "disagree": 0}, "on_each_pair's_order": {"agree": 6, "disagree": 0}, "mean_difference": -0.192, "mean_absolute_difference_as_percent_of_the_mean_size": 2.1, "mean_absolute_difference_in_changes_between_members_as_percent_of_their_mean_size": 29.9}, "B2GP-PLYP-D3(BJ) against ωB97M-V": {"on_each_member's_sign": {"agree": 4, "disagree": 0}, "on_each_pair's_order": {"agree": 5, "disagree": 0, "too_close_to_tell": 1}, "mean_difference": 0.43, "mean_absolute_difference_as_percent_of_the_mean_size": 4.6, "mean_absolute_difference_in_changes_between_members_as_percent_of_their_mean_size": 78.7}, "CCSD(T) against ωB97M-V": {"on_each_member's_sign": {"agree": 4, "disagree": 0}, "on_each_pair's_order": {"agree": 6, "disagree": 0}, "mean_difference": -0.0775, "mean_absolute_difference_as_percent_of_the_mean_size": 0.8, "mean_absolute_difference_in_changes_between_members_as_percent_of_their_mean_size": 17.5}}}, {"quantity": "the adiabatic ionisation energy, in eV", "methods_and_checks": ["Single points in PySCF, in a triple-zeta basis with diffuse functions (quadruple zeta for CCSD(T)), on ωB97X-D3(BJ) structures, with a shared spin–orbit shift and, unless the value is vertical, zero-point energy. A member may never have been made. Each ion has the lowest form that any start reached. Other isomers weren't searched for, and may lie lower. The check that follows covers only the members that are marked as within it. On 23 measured adiabatic ionisation energies of transition metals' compounds (small oxides, carbonyls, Cp compounds and three monofluorides), ωB97M-V is off by a mean of 0.22 eV (2.9%), which passes the limit of 5% that was set beforehand, as do its trends."], "members": [{"member": "CrOF (X = F)", "note": "In the reference determinant of B2GP-PLYP-D3(BJ), CrOF is a mixture of spins (⟨S²⟩ is 4.19, against 3.75 for a pure quartet), which makes B2GP-PLYP-D3(BJ) less sure. In the reference determinant of CCSD(T), CrOF⁺ is a mixture of spins (⟨S²⟩ is 2.27, against 2.00 for a pure triplet), which makes CCSD(T) and B2GP-PLYP-D3(BJ) less sure.", "ωB97M-V": 9.39, "PBE0-D3(BJ)": 9.43, "r²SCAN-D4": 9.37, "B2GP-PLYP-D3(BJ)": 9.52, "CCSD(T)": 9.34}, {"member": "CrOCl (X = Cl)", "note": "The methods disagree on the spin of CrOCl⁺: the singlet is lower in B2GP-PLYP-D3(BJ), by up to 0.48 eV. The relaxed CrOCl⁺ is taken as the triplet in every method. In the reference determinant of B2GP-PLYP-D3(BJ), CrOCl is a mixture of spins (⟨S²⟩ is 4.22, against 3.75 for a pure quartet), which makes B2GP-PLYP-D3(BJ) less sure. Its own record has more doubts.", "ωB97M-V": 9.29, "PBE0-D3(BJ)": 9.28, "r²SCAN-D4": 9.16, "B2GP-PLYP-D3(BJ)": 9.14, "CCSD(T)": 9.16}, {"member": "CrOBr (X = Br)", "note": "The methods disagree on the spin of CrOBr⁺: the singlet is lower in B2GP-PLYP-D3(BJ), by up to 0.43 eV. The relaxed CrOBr⁺ is taken as the triplet in every method. In the reference determinant of B2GP-PLYP-D3(BJ), CrOBr is a mixture of spins (⟨S²⟩ is 4.23, against 3.75 for a pure quartet), which makes B2GP-PLYP-D3(BJ) less sure. Its own record has more doubts.", "ωB97M-V": 9.19, "PBE0-D3(BJ)": 9.14, "r²SCAN-D4": 9.01, "B2GP-PLYP-D3(BJ)": 8.92, "CCSD(T)": 9.03}, {"member": "CrO(OH) (X = OH, hydroxo)", "note": "In the reference determinant of CCSD(T), CrO(OH)⁺ is a mixture of spins (⟨S²⟩ is 2.19, against 2.00 for a pure triplet), which makes CCSD(T) and B2GP-PLYP-D3(BJ) less sure.", "ωB97M-V": 8.75, "PBE0-D3(BJ)": 8.77, "r²SCAN-D4": 8.73, "B2GP-PLYP-D3(BJ)": 8.6, "CCSD(T)": 8.66}], "agreement": {"margin": 0.05, "all methods": {"on_each_member's_sign": {"agree": 4, "disagree": 0}, "on_each_pair's_order": {"agree": 6, "disagree": 0}}, "PBE0-D3(BJ) against ωB97M-V": {"on_each_member's_sign": {"agree": 4, "disagree": 0}, "on_each_pair's_order": {"agree": 6, "disagree": 0}, "mean_difference": 0.0, "mean_absolute_difference_as_percent_of_the_mean_size": 0.3, "mean_absolute_difference_in_changes_between_members_as_percent_of_their_mean_size": 14.9}, "r²SCAN-D4 against ωB97M-V": {"on_each_member's_sign": {"agree": 4, "disagree": 0}, "on_each_pair's_order": {"agree": 6, "disagree": 0}, "mean_difference": -0.0875, "mean_absolute_difference_as_percent_of_the_mean_size": 1.0, "mean_absolute_difference_in_changes_between_members_as_percent_of_their_mean_size": 29.2}, "B2GP-PLYP-D3(BJ) against ωB97M-V": {"on_each_member's_sign": {"agree": 4, "disagree": 0}, "on_each_pair's_order": {"agree": 6, "disagree": 0}, "mean_difference": -0.11, "mean_absolute_difference_as_percent_of_the_mean_size": 1.9, "mean_absolute_difference_in_changes_between_members_as_percent_of_their_mean_size": 59.4}, "CCSD(T) against ωB97M-V": {"on_each_member's_sign": {"agree": 4, "disagree": 0}, "on_each_pair's_order": {"agree": 6, "disagree": 0}, "mean_difference": -0.107, "mean_absolute_difference_as_percent_of_the_mean_size": 1.2, "mean_absolute_difference_in_changes_between_members_as_percent_of_their_mean_size": 18.3}}}, {"quantity": "the adiabatic electron affinity, in eV", "methods_and_checks": ["Single points in PySCF, in a triple-zeta basis with diffuse functions (quadruple zeta for CCSD(T)), on ωB97X-D3(BJ) structures, with a shared spin–orbit shift and, unless the value is vertical, zero-point energy. A member may never have been made. Each ion has the lowest form that any start reached. Other isomers weren't searched for, and may lie lower. The check that follows covers only the members that are marked as within it. On 36 measured adiabatic electron affinities of transition metals' compounds (mostly oxides and carbonyls, with only two halides), ωB97M-V is off by a mean of 0.20 eV (9.8%), which passes the limit of 12% that was set beforehand, as do its trends."], "members": [{"member": "CrOF (X = F)", "note": "In the reference determinant of B2GP-PLYP-D3(BJ), CrOF is a mixture of spins (⟨S²⟩ is 4.19, against 3.75 for a pure quartet), which makes B2GP-PLYP-D3(BJ) less sure.", "ωB97M-V": 1.59, "PBE0-D3(BJ)": 1.58, "r²SCAN-D4": 1.47, "B2GP-PLYP-D3(BJ)": 1.82, "CCSD(T)": 1.44}, {"member": "CrOCl (X = Cl)", "note": "In the reference determinant of B2GP-PLYP-D3(BJ), CrOCl is a mixture of spins (⟨S²⟩ is 4.22, against 3.75 for a pure quartet), which makes B2GP-PLYP-D3(BJ) less sure.", "ωB97M-V": 1.95, "PBE0-D3(BJ)": 1.93, "r²SCAN-D4": 1.84, "B2GP-PLYP-D3(BJ)": 2.18, "CCSD(T)": 1.8}, {"member": "CrOBr (X = Br)", "note": "In the reference determinant of B2GP-PLYP-D3(BJ), CrOBr is a mixture of spins (⟨S²⟩ is 4.23, against 3.75 for a pure quartet), which makes B2GP-PLYP-D3(BJ) less sure.", "ωB97M-V": 2.04, "PBE0-D3(BJ)": 2.01, "r²SCAN-D4": 1.92, "B2GP-PLYP-D3(BJ)": 2.28, "CCSD(T)": 1.9}, {"member": "CrO(OH) (X = OH, hydroxo)", "ωB97M-V": 1.19, "PBE0-D3(BJ)": 1.18, "r²SCAN-D4": 1.08, "B2GP-PLYP-D3(BJ)": 1.11, "CCSD(T)": 1.04}], "agreement": {"margin": 0.05, "all methods": {"on_each_member's_sign": {"agree": 4, "disagree": 0}, "on_each_pair's_order": {"agree": 6, "disagree": 0}}, "PBE0-D3(BJ) against ωB97M-V": {"on_each_member's_sign": {"agree": 4, "disagree": 0}, "on_each_pair's_order": {"agree": 6, "disagree": 0}, "mean_difference": -0.0175, "mean_absolute_difference_as_percent_of_the_mean_size": 1.0, "mean_absolute_difference_in_changes_between_members_as_percent_of_their_mean_size": 2.4}, "r²SCAN-D4 against ωB97M-V": {"on_each_member's_sign": {"agree": 4, "disagree": 0}, "on_each_pair's_order": {"agree": 6, "disagree": 0}, "mean_difference": -0.115, "mean_absolute_difference_as_percent_of_the_mean_size": 6.8, "mean_absolute_difference_in_changes_between_members_as_percent_of_their_mean_size": 1.4}, "B2GP-PLYP-D3(BJ) against ωB97M-V": {"on_each_member's_sign": {"agree": 4, "disagree": 0}, "on_each_pair's_order": {"agree": 6, "disagree": 0}, "mean_difference": 0.155, "mean_absolute_difference_as_percent_of_the_mean_size": 11.5, "mean_absolute_difference_in_changes_between_members_as_percent_of_their_mean_size": 33.0}, "CCSD(T) against ωB97M-V": {"on_each_member's_sign": {"agree": 4, "disagree": 0}, "on_each_pair's_order": {"agree": 6, "disagree": 0}, "mean_difference": -0.148, "mean_absolute_difference_as_percent_of_the_mean_size": 8.7, "mean_absolute_difference_in_changes_between_members_as_percent_of_their_mean_size": 1.0}}}, {"quantity": "the peak of the total cross section for ionisation by electrons, in Å²", "methods_and_checks": ["The binary-encounter-Bethe (BEB) model, on PySCF's Hartree–Fock orbitals with its threshold moved to DFT's ionisation energy, or on G₀W₀'s levels from ωB97X-D3(BJ). Both have core potentials beyond Ne. On 1 measured peak cross section of a transition metal's compound, BEB on Hartree–Fock's levels is off by 0.30 Å² (2.0%), but that is too few to judge."], "members": [{"member": "CrOF (X = F)", "note": "In the reference determinant of B2GP-PLYP-D3(BJ), CrOF is a mixture of spins (⟨S²⟩ is 4.19, against 3.75 for a pure quartet), which makes B2GP-PLYP-D3(BJ) less sure.", "BEB on Hartree–Fock's levels": 5.23, "BEB on G₀W₀'s levels": 6.4}, {"member": "CrOCl (X = Cl)", "note": "In the reference determinant of B2GP-PLYP-D3(BJ), CrOCl is a mixture of spins (⟨S²⟩ is 4.22, against 3.75 for a pure quartet), which makes B2GP-PLYP-D3(BJ) less sure.", "BEB on Hartree–Fock's levels": 7.41, "BEB on G₀W₀'s levels": 8.36}, {"member": "CrOBr (X = Br)", "note": "In the reference determinant of B2GP-PLYP-D3(BJ), CrOBr is a mixture of spins (⟨S²⟩ is 4.23, against 3.75 for a pure quartet), which makes B2GP-PLYP-D3(BJ) less sure.", "BEB on Hartree–Fock's levels": 8.32, "BEB on G₀W₀'s levels": 9.18}, {"member": "CrO(OH) (X = OH, hydroxo)", "BEB on Hartree–Fock's levels": 6.22, "BEB on G₀W₀'s levels": 7.5}], "agreement": {"BEB on G₀W₀'s levels against BEB on Hartree–Fock's levels": {"on_each_member's_sign": {"agree": 4, "disagree": 0}, "on_each_pair's_order": {"agree": 6, "disagree": 0}, "mean_difference": 1.06, "mean_absolute_difference_as_percent_of_the_mean_size": 15.7, "mean_absolute_difference_in_changes_between_members_as_percent_of_their_mean_size": 14.1}}}, {"quantity": "the mean static electronic polarisability, in Å³", "methods_and_checks": ["ωB97M-V without its VV10 term, in PySCF, with all electrons in x2c-TZVPPall and diffuse functions. The polarisability is the electronic part alone, from the dipole in small static fields. The check that follows covers only the members that are marked as within it. On 16 measured polarisabilities (of hydrides, halides, three metallocenes and OsO4), ωB97M-V is off by a mean of 0.31 Å³ (3.6%), which passes the limit of 6% that was set beforehand, as do its trends."], "members": [{"member": "CrOF (X = F)", "note": "In the reference determinant of B2GP-PLYP-D3(BJ), CrOF is a mixture of spins (⟨S²⟩ is 4.19, against 3.75 for a pure quartet), which makes B2GP-PLYP-D3(BJ) less sure.", "ωB97M-V": 5.38}, {"member": "CrOCl (X = Cl)", "note": "In the reference determinant of B2GP-PLYP-D3(BJ), CrOCl is a mixture of spins (⟨S²⟩ is 4.22, against 3.75 for a pure quartet), which makes B2GP-PLYP-D3(BJ) less sure.", "ωB97M-V": 7.57}, {"member": "CrOBr (X = Br)", "note": "In the reference determinant of B2GP-PLYP-D3(BJ), CrOBr is a mixture of spins (⟨S²⟩ is 4.23, against 3.75 for a pure quartet), which makes B2GP-PLYP-D3(BJ) less sure.", "ωB97M-V": 8.76}, {"member": "CrO(OH) (X = OH, hydroxo)", "ωB97M-V": 6.24}]}]}